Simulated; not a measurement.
{"material": "amorphous SiO₂/largely crystalline HfO₂ with an oxide layer of Tm, at 10.9×10¹⁴ cations/cm²", "family": "thinner and thicker dipole layers between amorphous silica and largely crystalline hafnia", "design": {"dopant": "Tm", "codopant": null, "share": 50, "cations": 12}, "added_cations_1e14_per_cm2": {"Tm": 10.88}, "method": "Learned potentials made this structure. NEP89 quenched the two films, and PET-MAD relaxed them, and then, with every mass set to 25 u, melted the middle of the stack at 5000 K, held it at 3200 K for 4.5 ps, cooled it to 1400 K in 9 ps and then to 100 K, and relaxed it. r²SCAN in our DFT code at 500 eV (PAW, Γ point, dipole correction) then relaxed it for up to 12 steps, towards 0.12 eV/Å. Atoms tagged 0 stayed where the potentials put them, and those tagged 2 moved as one body. The undoped stacks' and crystalline oxides' values were calculated beforehand in our DFT code, with the same PAW files. A threshold shift is the vacuum step of a blank, which is the same stack with a layer of HfO₂, less this stack's. The learned potential is poor for open 4f shells, so it melted Lu in place of Tm, and only the DFT relaxation tells the two apart. There Tm is trivalent, with its 4f electrons held in the core, so their levels are left out of the gap. The blank's layer has as many cations as this one. What HSE06 adds to the blank is taken from a blank with eight. No cell was tested for whether bonds still join the silica to the hafnia.", "check_against_measurements": "At this dose the method failed its check. With La, Al and Y, mean shifts from the blank were 0.37 V off, where predicting no shift gives 0.29, though the three came out in the measured order. From the stack with no layer, which wasn't the check's zero, they were 0.20 V off. The measured values were interpolated or scaled from other doses, and the other elements and quantities are unchecked at this one. No measured shift was compared for Tm.", "limits": "There is no silicon channel, gate metal or fixed charge, and the layer was put at the interface by hand. The potentials have no explicit long-range electrostatics. PET-MAD's energies favour large dipoles more than r²SCAN's do, so it probably exaggerates differences between layers. The slab's free faces can set its gap. The melt's height is fixed by an assumed volume for each oxide, which the added thickness mostly repeats.", "note": "This is one small glass. Its step scatters from glass to glass by 0.6 to 1.2 V, depending on the layer, so only the mean of many is a prediction. A state's shares are as our DFT code divides it among the atoms, and another division would give other shares.", "caution": "Some of these results are doubtful; see the notes after them.", "zero_of_the_shifts": "The blank only adds HfO₂ to HfO₂, which should shift nothing, yet its vacuum step lies 0.41 ± 0.05 V from that of the stack with no layer, for an unknown cause. So the zero of these shifts is unsure by about that much, and those from the blank were mostly more negative than the measured ones. This layer's mean shift is negative from the blank and positive from the stack with no layer, so the calculation doesn't show which way it moves a threshold.", "threshold_shift_of_all_cells_V": {"mean": -0.392, "standard_error": 0.08, "cells": 128, "mean_from_the_stack_with_no_layer": 0.018}, "r2SCAN": {"vacuum_step_hafnia_less_silica_eV": -1.997, "slab_gap_eV": 4.153, "highest_filled_state_shares": {"O": 0.96, "Si": 0.03, "Hf": 0.0, "Tm": 0.01}, "lowest_empty_state_shares": {"O": 0.4, "Si": 0.0, "Hf": 0.6, "Tm": 0.0}, "threshold_shift_V": -0.132, "largest_force_left_eV_per_angstrom": 1.255, "dopants": {"Tm": {"effective_coordination_number": 5.46, "oxygen_bond_angstrom": 2.213, "share_of_its_oxygens_on_Si": 0.43, "share_of_its_oxygens_on_Hf": 0.65}}, "Si_O_Si_bridges": 40, "oxygens_on_one_Si": 17, "O_O_bonds": 0}, "structure_from_the_learned_potentials": {"cell_angstrom": [10.5, 10.5, 31.0], "elements": "O Si O O O O O O O O O O O Si Si Si O O Si Si O O O O Si Si O Si Si O Si O Si O O O O Si O Si Si O O O Si O O O O O Si O O O O O O O Si O Si O Si O O Si Si Si Si O O O O Hf O O O Hf O O O Hf O O Hf O O Hf Hf O O Hf O O O O Hf O O O O Hf Hf O Hf O Hf Hf O Hf O O O Hf O O Hf O O Hf O O O Hf Hf O Hf O O O O Hf Hf O O Hf O O O O O Hf O O O O Tm O O O O O O Tm Tm O Tm O Tm O Tm O O Tm O O O Tm Tm Tm O Tm Tm O", "tags": "100110001110111100110010000011100110110001111101011010011110000111001100121121222111221122211111122121222221211212221121221121112212211221112221111111111111111111111111111111", "positions_angstrom": [[4.671, 9.115, 13.264], [8.002, 7.991, 6.383], [7.133, 3.147, 7.754], [7.834, 6.586, 9.81], [2.632, 5.715, 11.454], [8.863, 3.274, 5.846], [6.727, 7.056, 5.996], [1.797, 2.548, 8.832], [8.781, 6.627, 13.97], [8.602, 4.276, 12.819], [2.96, 7.934, 10.094], [3.029, 1.208, 6.918], [8.935, 9.144, 13.653], [5.85, 9.112, 12.169], [9.522, 2.982, 12.27], [8.498, 5.071, 14.276], [7.755, 9.486, 5.721], [6.931, 1.698, 5.497], [3.86, 2.161, 12.213], [0.447, 0.395, 16.683], [6.109, 5.636, 8.129], [7.339, 0.576, 7.857], [10.265, 3.268, 10.801], [2.779, 5.827, 8.734], [5.842, 5.8, 6.542], [6.678, 1.872, 8.624], [9.803, 2.257, 8.301], [6.895, 0.259, 6.298], [3.863, 9.246, 9.946], [1.269, 4.582, 16.81], [3.137, 5.059, 12.866], [10.271, 7.116, 8.514], [10.006, 3.238, 6.983], [2.942, 10.36, 10.612], [5.018, 1.482, 11.348], [5.298, 10.439, 6.3], [6.64, 4.484, 10.673], [6.71, 1.52, 11.739], [10.113, 4.796, 7.429], [2.876, 5.554, 7.134], [8.895, 7.682, 9.172], [6.889, 10.397, 12.146], [7.13, 1.82, 10.156], [5.279, 9.032, 10.675], [7.883, 7.98, 13.803], [0.049, 2.7, 13.475], [8.03, 8.326, 7.967], [4.389, 5.926, 13.456], [1.516, 6.285, 6.55], [1.154, 10.214, 18.004], [1.706, 0.583, 11.28], [4.183, 9.732, 8.466], [8.555, 1.676, 12.084], [0.881, 2.665, 6.334], [4.234, 6.1, 6.411], [9.227, 8.733, 10.341], [6.817, 7.824, 12.55], [10.464, 1.99, 16.667], [3.363, 6.378, 10.139], [3.01, 3.944, 6.941], [10.464, 6.344, 7.09], [6.355, 4.455, 5.726], [4.367, 0.51, 7.504], [4.072, 3.782, 12.321], [0.415, 0.843, 10.306], [6.445, 5.741, 9.707], [2.219, 2.569, 7.253], [7.271, 3.165, 6.141], [0.318, 2.326, 9.571], [4.982, 6.312, 10.3], [9.401, 7.14, 6.084], [5.075, 1.674, 8.406], [7.505, 7.345, 21.88], [9.269, 10.142, 25.075], [5.862, 7.184, 19.845], [0.475, 7.11, 17.783], [5.769, 8.678, 23.682], [9.326, 6.119, 21.308], [2.269, 0.901, 23.495], [2.27, 3.426, 23.684], [7.52, 0.935, 25.451], [5.516, 1.728, 15.114], [0.272, 10.175, 21.014], [4.587, 5.997, 16.613], [7.518, 7.56, 23.972], [4.018, 6.186, 25.443], [5.248, 3.231, 16.305], [4.066, 8.286, 20.008], [2.27, 10.143, 25.077], [4.02, 8.994, 25.503], [9.267, 0.895, 23.492], [5.926, 0.88, 21.359], [0.56, 7.271, 21.776], [7.548, 2.141, 21.846], [5.878, 2.013, 19.755], [7.549, 4.905, 21.316], [6.2, 4.834, 17.074], [4.02, 0.936, 25.447], [2.27, 8.676, 23.684], [0.497, 2.132, 21.844], [5.77, 6.152, 23.49], [2.094, 0.751, 21.326], [4.019, 2.311, 23.976], [9.269, 3.421, 23.687], [5.769, 4.895, 25.072], [7.516, 3.745, 25.502], [4.018, 7.562, 23.974], [9.275, 0.913, 21.393], [7.518, 8.994, 25.499], [0.57, 3.398, 20.128], [7.741, 10.146, 21.309], [0.521, 3.742, 25.502], [4.11, 4.714, 21.428], [5.77, 10.144, 25.075], [9.271, 8.673, 23.684], [0.517, 6.184, 25.452], [7.34, 8.594, 20.104], [5.451, 9.689, 20.424], [9.273, 6.145, 23.491], [2.274, 5.845, 21.383], [2.264, 6.15, 23.493], [4.02, 3.745, 25.502], [2.195, 4.584, 19.552], [0.816, 3.484, 15.199], [0.519, 7.556, 23.977], [4.014, 7.263, 21.835], [5.812, 5.887, 21.386], [2.694, 9.684, 20.339], [0.52, 8.992, 25.503], [7.519, 6.186, 25.443], [7.822, 6.341, 17.201], [2.269, 4.894, 25.075], [7.518, 2.308, 23.977], [7.199, 1.074, 15.758], [9.149, 7.62, 19.891], [0.52, 2.308, 23.976], [5.769, 3.428, 23.681], [2.972, 8.399, 15.384], [2.328, 7.072, 19.807], [0.545, 4.739, 21.618], [5.772, 0.902, 23.495], [9.269, 4.893, 25.076], [0.517, 0.933, 25.447], [4.017, 1.737, 21.73], [2.135, 2.037, 19.812], [7.868, 3.523, 17.64], [0.684, 8.521, 19.6], [3.759, 8.143, 18.067], [6.378, 2.472, 13.112], [1.608, 0.368, 15.566], [9.613, 4.556, 15.331], [9.586, 4.775, 19.571], [7.594, 9.598, 18.377], [9.389, 10.081, 11.88], [8.233, 8.434, 16.791], [6.909, 8.146, 15.124], [7.548, 3.447, 19.779], [6.962, 4.922, 14.747], [2.485, 6.19, 17.722], [4.422, 0.26, 15.844], [6.119, 4.568, 12.666], [9.36, 2.046, 19.691], [5.68, 4.578, 19.066], [2.864, 10.089, 14.026], [9.547, 10.109, 16.546], [2.341, 2.03, 11.645], [1.132, 10.239, 12.52], [8.339, 1.368, 17.366], [9.705, 5.377, 17.507], [4.043, 3.24, 19.896], [3.806, 1.553, 13.708], [3.061, 9.77, 17.016], [4.77, 7.392, 14.971], [2.071, 4.547, 13.955]]}, "structure_after_r2SCAN": {"cell_angstrom": [10.5, 10.5, 31.0], "elements": "O Si O O O O O O O O O O O Si Si Si O O Si Si O O O O Si Si O Si Si O Si O Si O O O O Si O Si Si O O O Si O O O O O Si O O O O O O O Si O Si O Si O O Si Si Si Si O O O O Hf O O O Hf O O O Hf O O Hf O O Hf Hf O O Hf O O O O Hf O O O O Hf Hf O Hf O Hf Hf O Hf O O O Hf O O Hf O O Hf O O O Hf Hf O Hf O O O O Hf Hf O O Hf O O O O O Hf O O O O Tm O O O O O O Tm Tm O Tm O Tm O Tm O O Tm O O O Tm Tm Tm O Tm Tm O", "tags": "100110001110111100110010000011100110110001111101011010011110000111001100121121222111221122211111122121222221211212221121221121112212211221112221111111111111111111111111111111", "positions_angstrom": [[4.883, 9.145, 13.174], [8.002, 7.991, 6.383], [7.133, 3.147, 7.754], [7.86, 6.586, 9.796], [2.738, 5.773, 11.513], [8.863, 3.274, 5.846], [6.727, 7.056, 5.996], [1.797, 2.548, 8.832], [8.796, 6.36, 13.514], [8.844, 4.086, 12.695], [3.011, 7.936, 10.09], [3.029, 1.208, 6.918], [9.022, 8.877, 13.627], [5.998, 9.117, 12.019], [9.742, 2.833, 12.19], [8.914, 4.869, 14.126], [7.755, 9.486, 5.721], [6.931, 1.698, 5.497], [4.087, 2.295, 12.172], [0.803, 0.48, 16.299], [6.109, 5.636, 8.129], [7.339, 0.576, 7.857], [10.413, 3.233, 10.747], [2.779, 5.827, 8.734], [5.842, 5.8, 6.542], [6.678, 1.872, 8.624], [9.803, 2.257, 8.301], [6.895, 0.259, 6.298], [3.917, 9.239, 9.943], [1.729, 4.118, 16.803], [3.423, 5.116, 12.851], [10.271, 7.116, 8.514], [10.006, 3.238, 6.983], [3.078, 10.343, 10.721], [5.174, 1.423, 11.383], [5.298, 10.439, 6.3], [6.738, 4.481, 10.612], [6.882, 1.505, 11.699], [10.113, 4.796, 7.429], [2.876, 5.554, 7.134], [8.895, 7.682, 9.172], [7.078, 10.363, 12.06], [7.222, 1.863, 10.125], [5.384, 9.053, 10.553], [7.944, 7.713, 13.443], [0.323, 2.538, 13.343], [8.03, 8.326, 7.967], [4.641, 5.992, 13.486], [1.516, 6.285, 6.55], [1.44, 10.153, 17.545], [1.845, 0.636, 11.304], [4.183, 9.732, 8.466], [8.754, 1.555, 12.001], [0.881, 2.665, 6.334], [4.234, 6.1, 6.411], [9.275, 8.727, 10.335], [6.94, 7.77, 12.182], [10.597, 1.976, 16.437], [3.404, 6.376, 10.133], [3.01, 3.944, 6.941], [10.464, 6.344, 7.09], [6.355, 4.455, 5.726], [4.367, 0.51, 7.504], [4.356, 3.909, 12.125], [0.554, 0.811, 10.302], [6.477, 5.748, 9.682], [2.219, 2.569, 7.253], [7.271, 3.165, 6.141], [0.353, 2.27, 9.528], [5.024, 6.302, 10.289], [9.401, 7.14, 6.084], [5.075, 1.674, 8.406], [8.562, 7.315, 21.158], [10.365, 10.075, 24.329], [6.866, 7.101, 19.06], [1.449, 6.912, 17.267], [6.865, 8.612, 22.936], [10.347, 6.008, 20.643], [3.365, 0.834, 22.749], [3.366, 3.36, 22.938], [8.616, 0.869, 24.705], [5.857, 1.988, 15.059], [1.452, 10.024, 20.482], [5.201, 5.889, 16.373], [8.614, 7.493, 23.226], [5.114, 6.119, 24.697], [5.743, 3.145, 16.744], [5.131, 8.21, 19.156], [3.366, 10.077, 24.331], [5.116, 8.927, 24.757], [10.363, 0.829, 22.746], [7.031, 0.738, 20.609], [1.6, 7.201, 21.024], [8.629, 2.025, 21.144], [7.145, 1.772, 18.906], [8.592, 4.86, 20.845], [6.987, 4.979, 16.804], [5.116, 0.869, 24.701], [3.366, 8.61, 22.938], [1.661, 2.054, 21.049], [6.866, 6.086, 22.744], [3.19, 0.691, 20.512], [5.115, 2.244, 23.23], [10.365, 3.355, 22.941], [6.865, 4.828, 24.326], [8.612, 3.679, 24.756], [5.114, 7.495, 23.228], [10.414, 0.777, 20.671], [8.614, 8.927, 24.753], [1.599, 3.321, 19.228], [8.849, 10.062, 20.523], [1.617, 3.676, 24.756], [5.107, 4.549, 20.794], [6.866, 10.078, 24.329], [10.367, 8.606, 22.938], [1.613, 6.117, 24.706], [8.344, 8.473, 19.416], [6.457, 9.524, 19.889], [10.369, 6.079, 22.745], [3.403, 5.703, 20.667], [3.36, 6.083, 22.747], [5.116, 3.678, 24.756], [3.359, 4.43, 18.901], [1.281, 3.087, 15.035], [1.615, 7.49, 23.231], [5.077, 7.168, 21.066], [6.78, 5.762, 20.642], [3.731, 9.701, 19.229], [1.616, 8.926, 24.757], [8.615, 6.12, 24.697], [8.508, 6.506, 16.648], [3.365, 4.827, 24.329], [8.614, 2.242, 23.231], [7.478, 1.005, 15.399], [10.106, 7.442, 19.139], [1.616, 2.241, 23.23], [6.865, 3.361, 22.935], [3.121, 8.856, 15.339], [3.451, 6.97, 19.044], [1.634, 4.648, 20.793], [6.868, 0.835, 22.749], [10.365, 4.826, 24.33], [1.613, 0.867, 24.701], [5.122, 1.61, 20.854], [3.157, 1.867, 18.905], [8.564, 3.667, 17.167], [1.606, 8.315, 19.004], [4.955, 8.466, 17.188], [6.62, 2.537, 13.011], [2.087, 1.114, 15.38], [10.214, 4.563, 14.998], [10.47, 4.691, 19.008], [8.375, 9.641, 17.811], [9.567, 10.004, 11.908], [8.623, 8.646, 15.969], [7.004, 7.898, 14.752], [8.661, 3.402, 19.326], [7.432, 4.569, 14.748], [3.176, 5.734, 17.2], [4.849, 0.446, 15.606], [6.406, 4.669, 12.608], [10.411, 2.004, 19.088], [6.768, 4.574, 18.864], [3.18, 10.329, 13.902], [10.066, 10.142, 15.752], [2.549, 2.057, 11.664], [1.265, 10.32, 12.564], [8.622, 1.349, 17.015], [10.376, 5.51, 17.046], [5.158, 3.072, 18.98], [4.078, 1.893, 13.74], [3.628, 10.151, 17.022], [4.912, 7.675, 15.067], [2.478, 4.438, 13.976]]}, "notes_on_the_results": {"known_limit": "Where our DFT code holds a lanthanide's 4f shell in the core, it uses pslibrary's PAW files with an added f projector. That projector was set by agreement with VASP, so a repeat in VASP isn't wholly independent. "}, "run_times": ["melt and quench of 2 cells with the learned potential PET-MAD, 64 runs (174 atoms): 3,238 to 5,021 s each on 4 vCPUs (AMD EPYC).", "r²SCAN relaxation in our DFT code, 128 runs (174 atoms): 156 to 1,093 s each on 16 vCPUs (AMD EPYC, Intel Xeon).", "HSE06 single point in our DFT code, 4 runs (174 atoms): 609 to 1,750 s each on 16 vCPUs (AMD EPYC, Intel Xeon)."]}